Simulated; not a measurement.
{"formula": "RbAgBr6", "space_group": "P-1", "property": "relaxed structure and formation energy", "method": {"name": "r²SCAN+rVV10", "program": "dft"}, "notes": ["The hull is built from a list of measured and predicted phases of these elements, in the same method. Most of those were relaxed by a learned potential and then loosely by DFT, which in a few left the potential's cell as it was.", "In our tests the cohesive energies of 22 transition metals missed by 0.4 eV per atom on average, and a compound carries its elements' errors in proportion.", "A label such as Br1 counts that element's sites, in the structure's order.", "The formation energy is relative to bcc Rb, fcc Ag and solid Br₂.", "r²SCAN+rVV10 puts Cu's and Ag's filled d levels too high, so such a compound's gap is typically 1 to 2 eV too narrow, and can close."], "caution": "Some of these results are doubtful; see the notes after them.", "values": {"formation_energy_eV_per_atom": -0.562, "energy_above_hull_meV_per_atom": 91, "cohesive_energy_eV_per_atom": 2.17, "band_gap_eV": 1.22, "gap_is_direct": true, "least_direct_gap_eV": 1.22, "density_g_per_cm3": 4.01, "volume_Å3_per_atom": 34.83, "magnetic_order": "none", "dimensions_of_bonding": 3, "is_polar": false, "nearest_neighbours_Å": {"Br–Br": 2.39, "Ag–Br": 2.51, "Rb–Br": 3.38}, "neighbours": {"Rb": "8 Br at 3.38 to 3.56 Å", "Ag": "4 Br (2 at 2.51 and 2 at 3.07 Å, the nearest two 180° apart) [AgBr₄, flat, with angles of 67, 113 and 180°]", "Br1": "2 Br at 2.40 and 3.00 Å (174° apart) and 1 Rb at 3.46 Å", "Br2": "1 Br at 2.39 Å, 1 Ag at 3.07 Å (Br–Br–Ag 134°) and 1 Rb at 3.56 Å", "Br3": "1 Ag at 2.51 Å, 1 Br at 3.00 Å (Ag–Br–Br 97°) and 2 Rb at 3.38 and 3.51 Å"}, "shortest_distances_of_other_pairs_Å": {"Rb–Ag": 3.91}, "lowest_mixture_of_other_formulas": [{"formula": "RbAgBr3", "space_group": "Pm-3m", "share_of_atoms": 0.625, "formation_energy_eV_per_atom": -1.045, "structure_is_by_analogy": true}, {"formula": "Br2", "share_of_atoms": 0.375}], "energy_above_that_mixture_meV_per_atom": 91}, "structure": {"cell": {"a": 5.268, "b": 8.022, "c": 8.339, "alpha": 116.91, "beta": 97.62, "gamma": 109.56}, "sites": [["Rb", "1a", 0, 0, 0], ["Ag", "1h", 0.5, 0.5, 0.5], ["Br", "2i", 0.0993, 0.5635, 0.9057], ["Br", "2i", 0.201, 0.0769, 0.4625], ["Br", "2i", 0.3287, 0.759, 0.6905]], "relaxed_in": "r²SCAN+rVV10", "before_relaxation": {"source": "a calculated one from the Alexandria database", "space_group": "P-1", "cell": {"a": 6.51, "b": 7.101, "c": 8.315, "alpha": 100.1, "beta": 102.19, "gamma": 109.57}, "sites": [["Rb", "1a", 0, 0, 0], ["Ag", "1h", 0.5, 0.5, 0.5], ["Br", "2i", 0.132, 0.5555, 0.9142], ["Br", "2i", 0.167, 0.1034, 0.4578], ["Br", "2i", 0.445, 0.7473, 0.7291]]}}, "notes_on_the_results": {"notes": ["DFT reaches this structure both by itself and after a learned potential has taken the relaxation's first steps. No distortion of lower symmetry was looked for, except any that an order of spins or orbitals brings, so the crystal may be unstable against one.", "The crystal's relaxation moved far from the starting structure.", "No lower state came from starting with parallel or opposed spins.", "The band gap is direct, at the zone-boundary point k = (0.5, −0.5, 0.5). Here k is in the reciprocal axes of the conventional cell."], "on_the_method": {"known_error": "On compounds with a large volume per atom in our tests, it missed measured formation enthalpies by 0.06 eV per atom and volumes by 1.7% on average. Its competing phases and elements may have used any of our builds. Put on one zero, their energies agreed within 0.13 meV per atom in nine of ten, but about one magnetic run in fifty ended in another state."}}, "run_times": {"relaxation_and_ground_state": ["The learned potential PET-MAD, first guess at the structure, which DFT may not use (8 atoms): 14 s on 4 vCPUs (AMD EPYC).", "r²SCAN+rVV10 single point, 4 runs (8 atoms, 36 k-points): from 10 s (light settings) to 18 s (spin-polarised) on 4 vCPUs (Intel Xeon), summing to 52 s.", "r²SCAN+rVV10 single point, 2 runs: 7 s (16 atoms, 18 k-points, spin-polarised, light settings) and 8 s (8 atoms, 160 k-points) on 16 vCPUs (Intel Xeon).", "r²SCAN+rVV10 relaxation, 3 runs (8 atoms): from 6 s (45 k-points, 2 steps) to 14 s (36 k-points, 10 steps) on 16 vCPUs, summing to 28 s.", "r²SCAN+rVV10 single point with band energies, 2 runs (8 atoms, 45 k-points): 5 s (bands at 150 k-points) and 8 s (bands at 60 k-points) on 16 vCPUs.", "r²SCAN+rVV10 single point with band energies (8 atoms, 45 k-points, bands at 15 k-points): 15 s on 4 vCPUs (Intel Xeon).", "Together these used 20 vCPU-minutes."]}}